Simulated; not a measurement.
{"material": "amorphous SiO₂/largely crystalline HfO₂ with an oxide layer of 50% La and 50% Ta", "family": "dipole layers between amorphous silica and largely crystalline hafnia", "design": {"dopant": "La", "codopant": "Ta", "share": 50}, "added_cations_1e14_per_cm2": {"La": 3.63, "Ta": 3.63}, "method": "Learned potentials made this structure. NEP89 quenched the two films, and PET-MAD relaxed them, and then, with every mass set to 25 u, melted the middle of the stack at 5000 K, held it at 3200 K for 4.5 ps, cooled it to 1400 K in 9 ps and then to 100 K, and relaxed it. r²SCAN at 500 eV (PAW, Γ point, dipole correction) then relaxed it for up to 12 steps, towards 0.12 eV/Å. Atoms tagged 0 stayed where the potentials put them, and those tagged 2 moved as one body. The undoped stacks' and crystalline oxides' values were calculated beforehand in the DFT code, with the same PAW files. A threshold shift is the vacuum step of a blank, which is the same stack with a layer of HfO₂, less this stack's.", "check_against_measurements": "This method missed its check: for six elements, differences between mean shifts were 0.32 V off, where 0.25 was allowed and predicting no change gives 0.44. That supports a large change's direction, and not its size. The other quantities are unchecked.", "limits": "There is no silicon channel, gate metal or fixed charge, and the layer was put at the interface by hand. The potentials have no explicit long-range electrostatics. PET-MAD's energies favour large dipoles more than r²SCAN's do, so it probably exaggerates differences between layers. The slab's free faces can set its gap. The melt's height is fixed by an assumed volume for each oxide, which the added thickness mostly repeats.", "note": "This is one small glass. Its step scatters from glass to glass by 0.6 to 1.2 V, depending on the layer, so only the mean of many is a prediction. A state's shares are as the DFT code divides it among the atoms, and another division would give other shares.", "zero_of_the_shifts": "The blank only adds HfO₂ to HfO₂, which should shift nothing, yet its vacuum step lies 0.26 ± 0.05 V from that of the stack with no layer, for an unknown cause. So the zero of these shifts is unsure by about that much, and those from the blank were mostly more negative than the measured ones.", "threshold_shift_of_all_cells_V": {"mean": -0.384, "standard_error": 0.066, "cells": 128, "mean_from_the_stack_with_no_layer": -0.119}, "r2SCAN": {"vacuum_step_hafnia_less_silica_eV": -0.675, "slab_gap_eV": 4.191, "highest_filled_state_shares": {"O": 0.95, "Si": 0.0, "Hf": 0.05, "La": 0.0, "Ta": 0.0}, "lowest_empty_state_shares": {"O": 0.32, "Si": 0.01, "Hf": 0.05, "La": 0.33, "Ta": 0.29}, "threshold_shift_V": -0.601, "largest_force_left_eV_per_angstrom": 0.085, "dopants": {"La": {"effective_coordination_number": 4.27, "oxygen_bond_angstrom": 2.341, "share_of_its_oxygens_on_Si": 0.5, "share_of_its_oxygens_on_Hf": 0.31}, "Ta": {"effective_coordination_number": 4.7, "oxygen_bond_angstrom": 1.921, "share_of_its_oxygens_on_Si": 0.24, "share_of_its_oxygens_on_Hf": 0.67}}, "Si_O_Si_bridges": 42, "oxygens_on_one_Si": 12, "O_O_bonds": 0}, "structure_from_the_learned_potentials": {"cell_angstrom": [10.5, 10.5, 30.0], "elements": "O O O O O O Si O Si Si Si O O O O O Si Si Si O O O O O O Si Si Si O O O Si O O O O Si O O O O Si O O O O Si Si O O Si Si O O Si O O O O O Si Si Si Si O O O Si O O O Si O O Hf O O Hf Hf Hf O O O Hf O O O O Hf O O O Hf O O Hf O O O O Hf O Hf O O Hf O O O O O O Hf Hf Hf O Hf Hf O O O Hf Hf O Hf O O O Hf O Hf O O O O O O O O Hf Hf O O Hf O O La O O O Ta O O O Ta O O Ta O La O Ta La La O O O O", "tags": "010001100100101110101101100111011110100001101111011100001100000110101010222211121121122122122121222111221222211122111111122211121211212121222211111111111111111111111111", "positions_angstrom": [[2.609, 7.785, 8.394], [7.118, 4.466, 11.663], [5.663, 5.964, 8.611], [4.306, 8.141, 6.446], [8.296, 1.01, 6.283], [9.179, 6.13, 11.992], [8.165, 0.308, 11.295], [8.242, 5.737, 7.606], [5.286, 4.387, 8.545], [0.21, 2.969, 17.161], [10.488, 8.053, 6.56], [6.395, 3.799, 7.536], [3.283, 2.498, 11.582], [2.153, 3.563, 5.826], [5.058, 3.747, 10.006], [1.343, 9.934, 9.42], [3.695, 3.928, 10.934], [8.825, 5.439, 6.12], [1.295, 8.321, 9.156], [3.838, 4.085, 7.883], [4.826, 0.796, 10.465], [4.076, 4.922, 12.115], [0.274, 1.742, 6.116], [8.015, 1.907, 11.681], [3.461, 7.575, 12.209], [6.728, 1.001, 6.613], [0.624, 3.317, 6.36], [2.281, 10.308, 13.438], [7.626, 6.666, 9.99], [9.716, 0.201, 10.847], [6.477, 1.127, 8.241], [5.811, 0.187, 9.376], [1.21, 6.196, 12.596], [7.115, 10.189, 10.241], [7.611, 3.257, 13.939], [6.797, 8.0, 7.63], [0.993, 3.637, 9.54], [1.538, 8.068, 6.042], [9.853, 0.628, 8.31], [2.889, 5.972, 6.371], [6.051, 10.086, 6.189], [1.87, 7.607, 12.064], [0.897, 2.046, 9.899], [4.785, 4.361, 5.466], [3.826, 0.211, 12.879], [2.426, 4.268, 9.969], [4.378, 1.384, 11.894], [0.242, 0.599, 9.64], [9.567, 6.902, 5.822], [0.042, 4.449, 10.606], [7.652, 6.031, 11.493], [0.005, 5.196, 12.086], [9.976, 4.324, 5.79], [4.895, 9.647, 8.51], [7.15, 6.618, 8.423], [6.222, 2.207, 5.629], [1.633, 3.435, 16.511], [1.205, 7.643, 10.59], [7.487, 4.775, 5.357], [0.604, 3.731, 7.914], [3.409, 4.463, 6.349], [5.507, 8.925, 7.192], [6.265, 3.812, 5.915], [7.04, 3.02, 12.463], [1.497, 8.972, 12.88], [0.049, 7.833, 8.212], [8.749, 7.276, 14.617], [2.859, 7.511, 6.81], [10.275, 4.166, 13.305], [9.984, 9.557, 6.211], [6.841, 6.971, 12.575], [9.77, 0.587, 6.703], [8.88, 3.601, 22.629], [1.887, 8.852, 22.636], [7.131, 10.266, 23.114], [3.631, 1.206, 24.643], [8.665, 5.606, 19.226], [3.725, 0.803, 19.199], [1.752, 3.654, 20.557], [5.382, 2.353, 24.217], [2.648, 10.001, 15.029], [7.52, 2.694, 19.583], [3.636, 8.897, 24.594], [9.102, 8.054, 16.596], [9.635, 3.039, 15.974], [1.884, 6.13, 22.826], [7.133, 6.456, 24.638], [10.464, 7.607, 20.097], [7.132, 5.015, 23.113], [1.883, 3.602, 22.632], [2.052, 4.778, 18.907], [5.385, 3.599, 22.63], [3.632, 10.265, 23.118], [2.047, 7.237, 18.774], [8.882, 8.85, 22.632], [0.314, 5.999, 18.798], [0.134, 6.456, 24.641], [5.381, 0.878, 22.829], [7.133, 1.207, 24.639], [5.745, 8.588, 14.39], [3.728, 6.084, 19.108], [2.19, 1.804, 20.086], [8.881, 2.353, 24.214], [3.634, 3.648, 24.588], [5.274, 7.457, 18.705], [1.885, 7.601, 24.218], [1.883, 0.88, 22.828], [0.132, 1.208, 24.641], [3.634, 6.454, 24.639], [7.066, 10.018, 20.942], [5.736, 5.056, 18.987], [7.134, 4.66, 21.121], [0.132, 10.267, 23.117], [3.633, 5.015, 23.113], [8.784, 8.805, 20.4], [1.834, 10.016, 18.909], [5.558, 3.59, 20.413], [8.896, 3.9, 20.4], [8.265, 8.23, 18.407], [0.205, 9.902, 21.042], [3.702, 4.602, 20.86], [5.383, 7.602, 24.214], [1.883, 2.353, 24.216], [0.132, 8.898, 24.592], [5.337, 8.663, 20.473], [3.57, 9.977, 20.911], [8.033, 9.514, 15.483], [8.882, 0.877, 22.826], [1.892, 8.559, 20.382], [5.381, 8.85, 22.63], [6.952, 0.806, 19.143], [7.122, 7.509, 20.486], [5.383, 6.127, 22.824], [10.373, 2.458, 20.743], [7.13, 8.899, 24.589], [3.841, 5.461, 17.003], [7.133, 3.65, 24.591], [3.651, 7.417, 20.7], [0.13, 3.649, 24.588], [0.132, 5.017, 23.114], [8.883, 7.602, 24.218], [8.883, 6.129, 22.827], [8.933, 0.112, 19.272], [0.298, 0.863, 19.683], [4.447, 2.93, 15.578], [3.265, 0.782, 17.171], [4.662, 6.439, 13.558], [0.377, 8.941, 16.859], [10.147, 6.313, 16.931], [8.03, 9.973, 12.687], [7.021, 6.51, 18.667], [5.29, 9.978, 18.939], [10.242, 3.817, 18.462], [0.208, 4.989, 20.909], [1.482, 10.428, 16.604], [4.114, 2.942, 18.57], [0.355, 0.664, 15.417], [3.481, 3.652, 16.951], [1.374, 1.05, 13.052], [5.146, 0.664, 15.648], [5.326, 1.627, 20.257], [7.52, 8.592, 13.946], [9.956, 1.883, 13.749], [8.73, 4.983, 15.208], [6.502, 1.078, 17.253], [7.399, 6.424, 16.811], [0.539, 1.45, 17.727], [5.646, 2.155, 12.604]]}, "structure_after_r2SCAN": {"cell_angstrom": [10.5, 10.5, 30.0], "elements": "O O O O O O Si O Si Si Si O O O O O Si Si Si O O O O O O Si Si Si O O O Si O O O O Si O O O O Si O O O O Si Si O O Si Si O O Si O O O O O Si Si Si Si O O O Si O O O Si O O Hf O O Hf Hf Hf O O O Hf O O O O Hf O O O Hf O O Hf O O O O Hf O Hf O O Hf O O O O O O Hf Hf Hf O Hf Hf O O O Hf Hf O Hf O O O Hf O Hf O O O O O O O O Hf Hf O O Hf O O La O O O Ta O O O Ta O O Ta O La O Ta La La O O O O", "tags": "010001100100101110101101100111011110100001101111011100001100000110101010222211121121122122122121222111221222211122111111122211121211212121222211111111111111111111111111", "positions_angstrom": [[2.609, 7.785, 8.394], [7.135, 4.375, 11.547], [5.663, 5.964, 8.611], [4.306, 8.141, 6.446], [8.296, 1.01, 6.283], [9.162, 6.037, 11.984], [8.177, 0.214, 11.206], [8.242, 5.737, 7.606], [5.286, 4.387, 8.545], [0.216, 2.78, 16.954], [10.488, 8.053, 6.56], [6.395, 3.799, 7.536], [3.288, 2.432, 11.525], [2.153, 3.563, 5.826], [5.057, 3.726, 9.992], [1.368, 9.918, 9.4], [3.698, 3.884, 10.93], [8.825, 5.439, 6.12], [1.293, 8.308, 9.151], [3.838, 4.085, 7.883], [4.895, 0.758, 10.462], [4.08, 4.833, 12.141], [0.274, 1.742, 6.116], [7.969, 1.814, 11.515], [3.448, 7.5, 12.127], [6.728, 1.001, 6.613], [0.624, 3.317, 6.36], [2.304, 10.21, 13.337], [7.634, 6.643, 9.984], [9.75, 0.142, 10.831], [6.477, 1.127, 8.241], [5.845, 0.152, 9.358], [1.205, 6.125, 12.547], [7.166, 10.068, 10.132], [7.682, 3.124, 13.794], [6.797, 8.0, 7.63], [1.003, 3.615, 9.527], [1.538, 8.068, 6.042], [9.853, 0.628, 8.31], [2.889, 5.972, 6.371], [6.051, 10.086, 6.189], [1.86, 7.526, 12.004], [0.912, 2.024, 9.886], [4.785, 4.361, 5.466], [3.86, 0.127, 12.816], [2.429, 4.248, 9.974], [4.39, 1.338, 11.869], [0.263, 0.578, 9.628], [9.567, 6.902, 5.822], [0.021, 4.431, 10.542], [7.643, 5.946, 11.462], [0.004, 5.124, 12.042], [9.976, 4.324, 5.79], [4.895, 9.647, 8.51], [7.15, 6.618, 8.423], [6.222, 2.207, 5.629], [1.628, 3.224, 16.275], [1.168, 7.579, 10.548], [7.487, 4.775, 5.357], [0.604, 3.731, 7.914], [3.409, 4.463, 6.349], [5.507, 8.925, 7.192], [6.265, 3.812, 5.915], [7.051, 2.933, 12.345], [1.479, 8.899, 12.792], [0.049, 7.833, 8.212], [8.76, 7.172, 14.47], [2.859, 7.511, 6.81], [10.323, 4.044, 13.215], [9.984, 9.557, 6.211], [6.809, 6.841, 12.554], [9.77, 0.587, 6.703], [8.876, 3.372, 22.388], [1.883, 8.623, 22.395], [7.126, 10.037, 22.874], [3.626, 0.977, 24.402], [8.658, 5.41, 18.994], [3.738, 0.629, 19.004], [1.753, 3.453, 20.318], [5.378, 2.124, 23.976], [2.684, 9.824, 14.905], [7.518, 2.505, 19.341], [3.631, 8.668, 24.354], [9.125, 7.91, 16.419], [9.616, 2.839, 15.797], [1.879, 5.901, 22.586], [7.129, 6.228, 24.398], [10.46, 7.406, 19.864], [7.128, 4.787, 22.872], [1.878, 3.373, 22.391], [2.071, 4.564, 18.653], [5.381, 3.37, 22.39], [3.627, 10.036, 22.877], [2.049, 7.03, 18.547], [8.878, 8.621, 22.392], [0.318, 5.796, 18.58], [0.129, 6.227, 24.4], [5.376, 0.65, 22.588], [7.128, 0.978, 24.398], [5.736, 8.514, 14.306], [3.735, 5.88, 18.874], [2.194, 1.601, 19.882], [8.877, 2.124, 23.973], [3.629, 3.419, 24.348], [5.263, 7.271, 18.465], [1.88, 7.372, 23.978], [1.878, 0.651, 22.587], [0.127, 0.979, 24.4], [3.63, 6.226, 24.398], [7.06, 9.808, 20.7], [5.73, 4.868, 18.76], [7.127, 4.464, 20.878], [0.128, 10.038, 22.876], [3.628, 4.787, 22.872], [8.783, 8.603, 20.175], [1.842, 9.82, 18.684], [5.558, 3.386, 20.175], [8.882, 3.704, 20.166], [8.24, 8.047, 18.203], [0.213, 9.685, 20.81], [3.696, 4.402, 20.629], [5.379, 7.373, 23.974], [1.878, 2.124, 23.976], [0.127, 8.669, 24.351], [5.334, 8.472, 20.228], [3.578, 9.77, 20.674], [8.036, 9.386, 15.376], [8.878, 0.648, 22.586], [1.892, 8.348, 20.146], [5.376, 8.621, 22.389], [6.975, 0.62, 18.91], [7.108, 7.306, 20.262], [5.379, 5.899, 22.583], [10.368, 2.264, 20.496], [7.125, 8.67, 24.348], [3.856, 5.237, 16.75], [7.128, 3.421, 24.35], [3.657, 7.212, 20.462], [0.125, 3.42, 24.347], [0.128, 4.788, 22.873], [8.879, 7.373, 23.977], [8.879, 5.9, 22.586], [8.947, -0.091, 19.057], [0.303, 0.662, 19.48], [4.465, 2.712, 15.396], [3.236, 0.672, 16.996], [4.584, 6.399, 13.585], [0.405, 8.735, 16.696], [10.137, 6.137, 16.73], [8.022, 9.897, 12.603], [7.012, 6.322, 18.455], [5.293, 9.799, 18.676], [10.257, 3.64, 18.247], [0.212, 4.786, 20.663], [1.474, 10.245, 16.44], [4.144, 2.767, 18.38], [0.33, 0.417, 15.229], [3.476, 3.427, 16.745], [1.44, 0.976, 12.946], [5.148, 0.428, 15.509], [5.35, 1.419, 20.045], [7.515, 8.484, 13.834], [9.966, 1.739, 13.607], [8.722, 4.839, 15.087], [6.57, 0.945, 17.037], [7.372, 6.259, 16.594], [0.526, 1.265, 17.53], [5.649, 2.113, 12.566]]}, "run_times": ["melt and quench of 2 cells with the learned potential PET-MAD, 64 runs (168 atoms): 2,310 to 6,753 s each on 4 vCPUs (AMD EPYC, Intel Xeon).", "r²SCAN relaxation, 128 runs (168 atoms): 128 to 709 s each on 16 vCPUs (AMD EPYC, Intel Xeon).", "HSE06 single point, 4 runs (168 atoms): 451 to 754 s each on 16 vCPUs (AMD EPYC)."]}